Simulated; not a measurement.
{"material": "amorphous Ge₅Te₈₅Se₁₀", "nominal_atomic_percent": {"Ge": 5.0, "Se": 10.0, "Te": 85.0}, "how_its_cells_were_made": "A learned potential (a NEP) cooled 6 melts of about 100 atoms (starting temperature 1200 K) at 0.7 K/ps, under 0.3 GPa, and another, PET-MAD, annealed them. VASP, in r²SCAN+rVV10 without spin, then relaxed each glass's atoms and volume at 0 K. The melts were cooled under a load, which was chosen to bring six trial glasses near their measured densities. So fast a quench leaves more disorder than a real glass has, and the composition may really crystallise or unmix.", "cell": "Number 2 of 6. One cell's values scatter about the glass's.", "atoms_in_the_cell": {"Ge": 5, "Se": 10, "Te": 85}, "structure": {"method": "A learned potential's quench, last relaxed in r²SCAN+rVV10 by our DFT code.", "cubic_cell_side_angstrom": 15.243, "positions_angstrom": {"Ge": [[10.44, 6.3, 4.79], [8.86, 6.93, 1.54], [12.33, 8.72, 14.1], [12.13, 8.25, 2.24], [5.57, 14.75, 10.31]], "Se": [[12.56, 6.87, 0.34], [14.52, 4.26, 8.62], [12.54, 7.37, 4.38], [8.61, 7.73, 5.45], [9.91, 9.07, 2.05], [13.78, 9.96, 2.2], [0.99, 12.93, 2.09], [9.85, 5.13, 2.81], [7.18, 0.88, 9.2], [5.29, 5.48, 1.31]], "Te": [[2.3, 13.99, 12.51], [3.75, 3.6, 4.03], [13.86, 7.44, 7.86], [3.85, 6.68, 13.85], [0.87, 11.83, 13.9], [7.28, 11.52, 10.18], [7.65, 4.45, 7.97], [6.48, 7.2, 2.84], [1.3, 10.38, 8.41], [12.29, 14.06, 7.3], [13.71, 12.07, 12.22], [8.42, 0.78, 2.5], [10.32, 0.61, 6.38], [3.49, 1.09, 10.75], [2.24, 9.57, 1.22], [11.28, 2.76, 9.82], [1.69, 4.58, 9.73], [6.23, 0.26, 6.85], [11.19, 4.72, 11.8], [2.87, 9.9, 3.9], [2.3, 14.28, 7.96], [0.04, 13.26, 10.06], [1.65, 1.25, 0.51], [7.29, 11.22, 3.08], [5.76, 15.0, 3.17], [3.73, 14.81, 14.7], [10.32, 14.23, 9.55], [13.67, 10.2, 8.09], [10.91, 11.99, 11.05], [8.16, 4.53, 11.59], [0.58, 3.61, 2.85], [8.14, 13.03, 6.5], [9.9, 10.92, 5.58], [2.51, 14.13, 3.73], [2.41, 10.36, 12.11], [7.7, 9.49, 8.3], [3.07, 1.7, 5.93], [8.02, 6.84, 9.84], [1.43, 7.56, 9.23], [1.24, 5.7, 1.19], [14.56, 0.8, 14.34], [11.82, 2.33, 4.82], [14.13, 14.43, 2.31], [10.93, 6.94, 8.74], [8.57, 14.02, 0.48], [13.08, 3.72, 2.13], [4.62, 1.93, 1.93], [14.97, 4.1, 6.13], [4.68, 5.29, 10.91], [8.21, 10.5, 14.36], [1.53, 7.79, 12.64], [11.57, 1.29, 2.19], [10.78, 0.83, 12.12], [14.1, 0.57, 10.08], [10.74, 12.48, 3.5], [4.82, 4.24, 8.38], [6.2, 10.23, 12.48], [1.99, 12.3, 5.97], [0.09, 2.14, 12.0], [7.17, 4.03, 0.34], [5.42, 12.04, 1.19], [0.29, 1.46, 5.56], [0.96, 8.17, 4.96], [7.81, 1.39, 12.35], [10.92, 4.77, 6.87], [6.75, 14.05, 12.55], [14.07, 5.42, 12.19], [5.03, 8.45, 7.45], [7.47, 2.48, 5.69], [6.96, 5.66, 5.32], [5.91, 11.82, 5.42], [10.01, 8.94, 12.87], [2.39, 6.6, 6.66], [8.39, 6.13, 14.21], [12.81, 11.02, 0.08], [13.38, 8.06, 11.79], [4.58, 12.75, 8.94], [11.02, 14.39, 14.61], [4.82, 9.47, 0.24], [4.35, 8.21, 10.05], [13.22, 13.07, 4.62], [10.77, 9.92, 9.07], [11.09, 2.97, 13.99], [4.89, 2.61, 12.58], [2.64, 4.14, 14.53]]}}, "density": {"method": "The volume that VASP's r²SCAN+rVV10 gave after the learned potential's quench.", "known_error": "It was about 4% under the measured density in 32 chalcogenide glasses and films.", "g_per_cm3": 5.63}, "thermal_conductivity": {"method": "Calculated by the harmonic theory of Allen and Feldman, in r²SCAN+rVV10 without spin, by our plane-wave PAW DFT code. That relaxed the cell's atoms again at its volume, to 0.003 eV/Å, and found its force constants by perturbation theory, at 300 eV and Γ. They were interpolated to 4×4×4 wavevectors. The long-ranged forces of the Born charges are left out in this cell, and the levels there are smeared by 0.05 eV. A mode's diffusivity sums its couplings to the others by the heat flux, and we gave that sum's delta function a Gaussian's standard deviation of 0.26 meV, which is four spacings of the lower half of the modes. The modes have Bose–Einstein statistics, and the structure is frozen at every temperature. Anharmonicity, the long free paths of sound waves, any electrons' heat and a film's interfaces are left out.", "known_error": "It usually reads low, and it failed its check on changes. For about 35 chalcogenide glasses and films at room temperature, it gave a median of about 0.75 of the measured value, and 0.6 to 1.15 for eight in ten. Most bulk selenides read about 0.7, as did Ge₂Sb₂Te₅, the best-measured film, while one laboratory's films and two Te-rich glasses mostly read high. It followed the changes among bulk Ge–Ga–Se glasses, but among like tellurides it did worse than assuming none. Other temperatures are unchecked, and many such glasses soften or crystallise below 600 K.", "cautions": ["Some of these results are doubtful; see the notes after them."], "at_300_k_w_per_m_k": 0.141, "along_x_y_and_z_at_300_k_w_per_m_k": [0.152, 0.135, 0.136], "by_temperature_w_per_m_k": {"100 K": 0.134, "150 K": 0.138, "200 K": 0.14, "250 K": 0.14, "300 K": 0.141, "400 K": 0.141, "500 K": 0.141, "600 K": 0.142}, "notes_on_the_results": {"cautions": ["In this cell, some interpolated modes away from Γ are imaginary, and are left out.", "Its response to a field was very uneven, or off by over 10% by the program's estimate, so it was run again without the field."]}}, "run_times": ["r²SCAN+rVV10 relaxation, perturbation theory with a field and Allen–Feldman sums in our DFT code (100 atoms): 3,774 s on 16 vCPUs (AMD EPYC).", "r²SCAN+rVV10 relaxation, perturbation theory and Allen–Feldman sums in our DFT code (100 atoms): 3,598 s on 16 vCPUs (AMD EPYC)."]}